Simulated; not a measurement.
{"formula": "C10H10BiBr5N2", "space_group": "P-1", "property": "spin–orbit splittings at the band edges", "method": {"name": "r²SCAN with spin–orbit coupling", "program": "dft", "known_error": "In our tests on 11 semiconductors with no atom heavier than tellurium, r²SCAN's split-off energies were typically 5% under the measured ones (in Carrier and Wei, arXiv:cond-mat/0403409), while its gaps are usually too narrow, and its spin splittings have had only one test against measurement (Sakano et al., arXiv:1205.3005)."}, "notes": ["The bands, and so the gap, were made self-consistent with spin–orbit coupling, with no atom moved.", "The crystal has an inversion, which with time reversal keeps every level twofold, so no band's spins are split.", "Coordinates of k are in the reciprocal axes of the conventional cell."], "caution": "The crystal's structure or ground state is in some doubt; see the notes after the results.", "structure": {"cell": {"a": 8.44, "b": 10.18, "c": 11.13, "alpha": 113.22, "beta": 101.46, "gamma": 99.74}, "sites": [["N", "2i", 0.1501, 0.2307, 0.4442], ["N", "2i", 0.2698, 0.3633, 0.1288], ["H", "2i", 0.0537, 0.954, 0.6339], ["H", "2i", 0.0831, 0.691, 0.7894], ["H", "2i", 0.0759, 0.1744, 0.0631], ["H", "2i", 0.2131, 0.8188, 0.4876], ["H", "2i", 0.2117, 0.5725, 0.6812], ["H", "2i", 0.2149, 0.1705, 0.3842], ["H", "2i", 0.3229, 0.7086, 0.355], ["H", "2i", 0.3349, 0.3042, 0.0686], ["H", "2i", 0.35, 0.4184, 0.5259], ["H", "2i", 0.4607, 0.5553, 0.1986], ["Bi", "2i", 0.4336, 0.9346, 0.1565], ["C", "2i", 0.0036, 0.8377, 0.562], ["C", "2i", 0.0159, 0.6089, 0.3883], ["C", "2i", 0.0365, 0.3703, 0.2137], ["C", "2i", 0.0894, 0.7593, 0.4789], ["C", "2i", 0.1052, 0.523, 0.2978], ["C", "2i", 0.1216, 0.2923, 0.1299], ["C", "2i", 0.1449, 0.4575, 0.6138], ["C", "2i", 0.2257, 0.3745, 0.5291], ["C", "2i", 0.261, 0.5916, 0.2936], ["C", "2i", 0.3411, 0.5089, 0.2075], ["Br", "2i", 0.1331, 0.8756, 0.216], ["Br", "2i", 0.2565, 0.9943, 0.9241], ["Br", "2i", 0.3688, 0.6368, 0.965], ["Br", "2i", 0.3781, 0.1217, 0.6468], ["Br", "2i", 0.5021, 0.2474, 0.3434]], "relaxed_in": "r²SCAN+rVV10", "starting_structure": "a measured one from the Crystallography Open Database"}, "values": {"r²SCAN_gap_without_the_coupling_eV": 1.65, "r²SCAN_gap_with_the_coupling_eV": 1.56, "valence_top_at": "near k = (0.42, −0.58, 0.08)", "conduction_bottom_at": "zone-boundary point k = (0.5, −0.5, 0.5)", "valence_spin_splitting_meV": 0, "valence_spin_splitting_coefficient_α_eV_Å": 0, "conduction_spin_splitting_meV": 0, "conduction_spin_splitting_coefficient_α_eV_Å": 0}, "ground_state": {"method": "r²SCAN+rVV10", "program": "dft", "energy_above_hull_meV_per_atom": 162, "magnetic_order": "none"}, "notes_on_the_results": {"notes": ["Without the coupling, neither edge is a threefold level that lies clear of the other bands, so no split-off energy is given.", "The remaining notes are on the crystal's structure and ground state.", "In our tests on crystals of molecules, so narrow a gap in r²SCAN+rVV10 was typically 25 to 40% narrower than HSE06's, which may itself be too narrow."]}, "run_times": {"this_property": ["r²SCAN single point, 2 runs (56 atoms): 11 s (12 k-points) and 37 s (60 k-points) on 16 vCPUs (Intel Xeon).", "r²SCAN single point with band energies, 3 runs (56 atoms, 12 k-points): from 9 s (bands at 15 k-points) to 63 s (bands at 61 k-points) on 16 vCPUs, summing to 1.8 min.", "r²SCAN+SOC single point with band energies (56 atoms, 12 k-points, with a search for the band edges over many further k-points): 41 s on 16 vCPUs (Intel Xeon).", "Together these used 53 vCPU-minutes."]}}